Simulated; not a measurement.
{"formula": "LaNiIr", "space_group": "C2/m", "property": "electric field gradients and quadrupole couplings", "method": {"name": "r²SCAN", "program": "our DFT code", "known_error": "These runs use's own PAW data, which differ from the ground state's."}, "notes": ["The gradients are for atoms at rest. Vzz is the tensor's principal value of largest size. A coupling is the size of eQVzz/h, for the isotope's tabulated quadrupole moment Q (Stone, IAEA, INDC(NDS)-0833, 2021). A site's number counts its element's sites in the structure's order.", "Spin–orbit coupling is left out, which can move the gradients at and beside Ir. In our tests it moved some heavy elements' by next to nothing, and Bi's in Bi₂Se₃ by over half."], "caution": "Some of these results are doubtful; see the notes after them.", "structure": {"cell": {"a": 9.761, "b": 4.251, "c": 5.496, "beta": 97.65}, "sites": [["La", "4i", 0.3002, 0, 0.2616], ["Ni", "4i", 0.4347, 0, 0.7759], ["Ir", "2a", 0, 0, 0], ["Ir", "2c", 0, 0, 0.5]], "relaxed_in": "r²SCAN", "starting_structure": "a calculated one from the Alexandria database"}, "values": {"sites": {"La": {"Vzz_1e21_V_per_m2": -14.0, "asymmetry": 0.52, "isotope": "139La", "quadrupole_coupling_size_MHz": 69.6, "highest_NQR_line_MHz": 14.5}, "Ni": {"Vzz_1e21_V_per_m2": 4.11, "asymmetry": 0.91, "isotope": "61Ni", "quadrupole_coupling_size_MHz": 16.1, "highest_NQR_line_MHz": 9.1}, "Ir1": {"Vzz_1e21_V_per_m2": 28.2, "asymmetry": 0.06, "Vzz_axis": "along a", "isotope": "191Ir", "quadrupole_coupling_size_MHz": 557, "highest_NQR_line_MHz": 279}, "Ir2": {"Vzz_1e21_V_per_m2": -29.8, "asymmetry": 0.74, "Vzz_axis": "at 51° to its shortest bond (to Ni)", "isotope": "191Ir", "quadrupole_coupling_size_MHz": 588, "highest_NQR_line_MHz": 319}}}, "ground_state": {"method": "r²SCAN", "program": "our DFT code", "energy_above_hull_meV_per_atom": 80, "magnetic_order": "none"}, "notes_on_the_results": {"notes": ["By Löwdin's projections in our DFT code, Ir1's d orbitals hold 8.05 electrons, and dxy + dx²−y² − (dxz + dyz)/2 − dz² is −0.30, with z along the axis of Vzz; Ir2's d orbitals hold 8.05 electrons, and dxy + dx²−y² − (dxz + dyz)/2 − dz² is +0.18, with z along the axis of Vzz. These counts move charge from anions to cations, so they compare only between sites with like neighbours, and to about 0.03 electron. A positive imbalance makes Vzz more positive, but uneven p orbitals, which aren't counted, often outweigh it.", "The gradient at Ir1 and Ir2 is less sure than the known error says.", "The gradient at Ni is less sure than the known error says. In our repeats of gradients over 0.3 × 10²¹ V/m² that passed our other checks, our DFT code's and VASP's sizes differed by over a quarter at 17 of 48 sites of Ni, against 4% of the sites of most other elements.", "At La and Ni, a coarser mesh of k-points may change the gradient by up to a quarter, or by 0.04 × 10²¹ V/m² where it is small.", "Where the asymmetry is near 1, Vzz's sign and axis say little.", "The remaining notes are on the crystal's structure and ground state.", "Another structure of this formula, one from Alexandria in space group Imma, lies 74 meV per atom below the crystal."]}, "run_times": {"this_property": ["Our DFT code, r²SCAN single point with electric field gradients (6 atoms, 3,600 k-points): 29 s on 16 vCPUs (Intel Xeon).", "Our DFT code, r²SCAN single point with electric field gradients on a coarser k-mesh as a check (6 atoms, 1,764 k-points): 81 s on 4 vCPUs (Intel Xeon).", "Our DFT code, r²SCAN single point (6 atoms, 864 k-points): 54 s on 4 vCPUs (Intel Xeon).", "Together these used 17 vCPU-minutes."]}}